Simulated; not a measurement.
{"formula": "Th2AlH4", "space_group": "I4/mcm", "property": "optical response and colour of a metal", "method": {"name": "r²SCAN", "program": "dft", "known_error": "In our tests on 21 metals, its reflectance near 633 nm missed the measured one by 4 percentage points in the median, but by 19 to 28 in copper, TiN and AuAl₂, and in an earlier test by 38 in VN."}, "notes": ["The spectrum is that of independent particles, without local fields or spin–orbit coupling. The free electrons' damping isn't calculated, but taken as 0.1 eV. The transitions between bands are smeared by 0.1 eV, and their lifetimes, which would smooth peaks and dips, are left out.", "A reflectance is a flat surface's at normal incidence, and the colour is that of its mirror reflection in daylight. They and ε are means over polarisations. The film is free-standing and has that mean ε, and the sunlight is AM1.5G. The sphere is far smaller than the wavelength, and a value for a range is a mean over photon energy.", "The lowest plasmon is taken as the first energy at which ε₁ rises through zero with an ε₂ under 2, or under 5 if that zero is sharp. The strongest peak of energy loss can lie far higher. Over 8 eV ε₁ often grazes zero, so the plasmon can be many eV wide, and another zero could have counted. Its energy hasn't been tested against measurement."], "values": {"unscreened_plasma_energy_of_free_electrons_eV": 3.37, "least_unscreened_plasma_energy_over_polarisations_eV": 2.96, "polarisation_of_plasmon_and_onset": "along c", "lowest_plasmon_eV": 15.68, "interband_onset_eV": null, "reflectance_percent": {"450 nm": 52, "550 nm": 59, "633 nm": 59, "650 nm": 59}, "permittivity_at_633_nm": {"ε1": -5.0, "ε2": 23}, "interband_ε2": {"0.5 eV": 30, "0.75 eV": 26, "1 eV": 27, "1.25 eV": 27, "1.5 eV": 30, "2 eV": 22, "3 eV": 7.7, "5 eV": 10}, "plasmonic_quality_−ε1/ε2_at_633_nm": 0.21, "colour_CIELAB": {"L*": 81, "a*": -2, "b*": 6, "C*": 6}, "sunlight_absorbed_by_an_opaque_piece_percent": 43, "daylight_through_a_10_nm_film_percent": 25, "width_of_hyperbolic_range_eV": 0.0, "absorption_of_a_small_sphere_in_water_um2_per_um3": {"400 to 700 nm": 20, "700 to 1350 nm": 4.8}, "mean_interband_ε2_from_800_to_2500_nm": 27}, "structure": {"cell": {"a": 7.645, "c": 6.501}, "sites": [["Th", "8h", 0.1646, 0.6646, 0], ["Al", "4a", 0, 0, 0.25], ["H", "16l", 0.1292, 0.6292, 0.35]], "relaxed_in": "r²SCAN", "starting_structure": "a calculated one from the Materials Project"}, "ground_state": {"method": "r²SCAN", "program": "dft", "energy_above_hull_meV_per_atom": 43, "magnetic_order": "none"}, "notes_on_the_results": {"notes": ["The free electrons' plasma energy is 3.37 eV (3.0 across c and 4.1 along c). The plasmon is given for light polarised along c, where the crystal conducts best. That polarisation's ε₁ first rises through zero at 1.18 eV, but with an ε₂ of 14 that is too damped to count as a plasmon. The lowest zero that is sharp, or has little loss, is the plasmon at 15.68 eV.", "Up to 8 eV, the mean ε₂ of the transitions between bands has local peaks of 30 at 1.5 eV and 11 at 5.0 eV. For light polarised along c, the ε₂ of the transitions between bands is already over 1 at 0.3 eV, the lowest energy that is looked at, so no onset is given. A clear window, in which it stays under 1 just above the plasmon, is looked for only where the plasmon lies under 5 eV.", "At 633 nm, by axis, ε is −7.2 + 27i across c and −0.43 + 15i along c. Depending on the polarisation, it reflects 64% across c and 49% along c, a contrast of 14 points by the unrounded values.", "Between 0.5 and 5 eV, a small sphere of it in water absorbs with its most prominent peak at 3.40 eV, where its cross-section for each volume is 59 μm² per μm³ and ε is −2.5 + 4.6i for the polarisation that absorbs most. The sphere's plasmon needs ε₁ near −3.5 and a small ε₂.", "From 2.78 eV to 3.82 eV, ε₁ is negative for one polarisation and positive for another, and that is the widest of several such stretches. But to count as hyperbolic it has to be larger in size than ε₂ in both, and no such range is 0.05 eV wide. Within that stretch it comes nearest at 3.46 eV, where ε is −2.0 + 4.5i across c and 3.2 + 7.3i along c."]}, "run_times": {"this_property": ["r²SCAN single point with independent-particle optics (14 atoms, 7×7×7 k-mesh, 108 empty bands): 32 min on 4 vCPUs (Intel Xeon Platinum 8488C)."]}}